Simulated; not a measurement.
{"property": "migration barrier, by several methods", "host": "CaF2", "host_structure": "fluorite-type", "defect": "interstitial N", "charge": 1, "unpaired_electrons": 2, "definition": "The highest point of the lowest path that was found on which the guest can travel without end in at least one direction, counted from the defect's lowest form (a form is a relaxed local minimum), at a fixed charge and spin. As for diffusion in equilibrium, the path needn't pass through that form, though a guest that starts there has to get out of it first. The guest may take a host atom's site while that atom stays beside it (within 3.3 Å for the lowest form, unless the path has a lower one, and about 4.7 Å on the way, or 0.3 Å more in the larger cell). It leaves out the energy to form the defect, and any trapping at others. That path is r²SCAN's, for travel in all three dimensions. A rough first look in r²SCAN tried the charges +3, +1, −1 and −3. This one was taken as the lowest of those over part of the gap. It needn't be the stable one at a given Fermi level.", "in_every_method": "The structures are r²SCAN's, in fixed supercells on the host's r²SCAN lattice, and the other methods' values are at those. A method shares the doubts of those that it builds on. There is no zero-point, thermal or spin–orbit term, and the two functionals have no added dispersion term. The number of unpaired electrons is held. A charged cell has a uniform background, and no correction, which would nearly cancel in a barrier.", "check_against_measurements": "Only the two functionals were set against measurements of anything like this defect. The search can miss a lower form or path, which no later method would mend, and a measured barrier can include trapping or be along a harder direction.", "methods": [{"method": "r²SCAN", "program": "dft", "how": "Plane-wave PAW DFT, on the host's r²SCAN lattice, with the supercell fixed and all atoms free. Forms were relaxed from many starts and joined by climbing-image elastic bands, in r²SCAN at 420 eV, in 81 sites with one mean-value k-point. The search then went on from its low forms and hops in 324 sites with the Γ point. In all it took 80 relaxations and 43 bands in r²SCAN. r²SCAN's barrier is from single points on the deciding structures, at 520 eV with one mean-value k-point. Those runs were made earlier, and aren't among the times below.", "known_error": "It missed 10 loosely measured barriers of interstitials, most in nitrides, by 0.43 eV on average (at worst 1.15 too low).", "barrier_eV": 0.65}, {"method": "HSE06", "program": "dft", "how": "r²SCAN's value, plus the change from r²SCAN to HSE06 in self-consistent single points, in 81 sites at 520 eV with one mean-value k-point.", "known_error": "With its own structures it did about as well as r²SCAN on those.", "barrier_eV": 0.91}, {"method": "RPA+ on r²SCAN's orbitals", "program": "dft", "how": "r²SCAN's value, plus the change from r²SCAN to exact exchange with random-phase correlation and a local short-range correction, evaluated once on r²SCAN's orbitals. That is for the whole cell of 81 sites at 500 eV, without the cores' correlation, at the one k-point (½, ½, 0).", "known_error": "It wasn't checked on this sort of defect, and was no nearer than r²SCAN to other guests' measured barriers. Another k-point moved its change by up to 0.24 eV in a test with a small gap, and by 0.03 or less in four others.", "barrier_eV": 0.73, "each_run_with_its_scf": ["20.7 minutes on 32 vCPUs, with 25 GiB", "23.0 minutes on 32 vCPUs, with 25 GiB"]}, {"method": "RPA+ on HSE06's orbitals", "program": "dft", "how": "HSE06's value, plus the change from HSE06 to exact exchange with random-phase correlation and a local short-range correction, evaluated once on HSE06's orbitals. That is for the whole cell of 81 sites at 500 eV, without the cores' correlation, at the one k-point (½, ½, 0).", "known_error": "It wasn't checked on this sort of defect, and was no nearer than r²SCAN to other guests' measured barriers. Other k-points moved its change by up to 0.05 eV in five hops in Si and Ge.", "barrier_eV": 0.77, "each_run_with_its_scf": ["28.6 minutes on 32 vCPUs, with 34 GiB", "27.2 minutes on 32 vCPUs, with 33 GiB"]}, {"method": "CCSD(T) embedded in RPA+", "program": "dft", "how": "The value in RPA+ on HSE06's orbitals, plus the change when coupled cluster with singles, doubles and perturbative triples replaces it for a region around the defect, in the same cell and at the same k-point. It keeps about 8 to 11 virtual natural orbitals for each occupied one, with an MP2 correction for more. The rest of the crystal stays in RPA+.", "known_error": "It wasn't checked on this sort of defect, and was no nearer than r²SCAN to other guests' measured barriers. A larger region or more virtual orbitals moved it by up to 0.03 eV in five simple closed-shell hops.", "why_null": "It wasn't run, since a region of whole shells, with all the nearest neighbours of the atoms that change, would have over about 33 occupied orbitals, the limit that was set for these machines' memory.", "barrier_eV": null}], "structures": {"about": "r²SCAN's places in the smaller cell, in Å, of the atoms near the change, at the minimum and then at the saddle, where like atoms are paired by nearness. The saddle needn't lie beside the minimum, so the arrows needn't show a single hop, and an atom's periodic image may be nearer to the guest than the place that is shown.", "unit_cell_ang": [[5.439, 0.0, 0.0], [0.0, 5.439, 0.0], [0.0, 0.0, 5.439]], "supercell_ang": [[0.0, 8.158, 8.158], [8.158, 0.0, 8.158], [8.158, 8.158, 0.0]], "atoms": ["N 0.00 0.00 0.00 → -0.30 0.30 0.29", "F -1.62 1.62 1.62 → -1.37 1.37 1.37", "F 0.81 -0.81 -0.81 → 0.78 -0.78 -0.78", "F 1.13 1.67 -1.13 → 1.10 1.74 -1.10", "F -1.67 -1.13 -1.13 → -1.74 -1.10 -1.10", "F 1.13 -1.13 1.67 → 1.10 -1.10 1.74", "Ca -3.03 0.28 0.29 → -3.11 0.23 0.23", "Ca -0.28 3.03 0.28 → -0.23 3.11 0.23", "Ca -0.28 0.28 3.03 → -0.23 0.23 3.11", "Ca -3.00 3.00 3.00 → -3.06 3.06 3.06", "F -1.66 1.66 -1.12 → -1.69 1.69 -1.15", "F 1.12 1.66 1.66 → 1.15 1.69 1.69", "F -1.66 -1.12 1.66 → -1.69 -1.15 1.69", "Ca -0.41 0.41 -2.60 → -0.36 0.36 -2.52", "Ca -0.41 -2.60 0.41 → -0.36 -2.52 0.36", "Ca 2.60 0.41 0.41 → 2.52 0.36 0.36", "F -4.36 1.66 1.66 → -4.24 1.66 1.66", "F -1.66 1.66 4.36 → -1.66 1.66 4.24", "F -1.66 4.36 1.66 → -1.66 4.24 1.66"]}, "run_times": ["r²SCAN single point, in the DFT code, 2 runs (82 atoms): 17 s each on 16 vCPUs (AMD EPYC).", "HSE06 single point, in the DFT code, 2 runs (82 atoms): 105 to 118 s each on 16 vCPUs (AMD EPYC).", "RPA+ single point on r²SCAN's orbitals, in the DFT code, 2 runs (82 atoms): 1,244 to 1,381 s each on 32 vCPUs (AMD EPYC).", "RPA+ single point on HSE06's orbitals, in the DFT code, 2 runs (82 atoms): 1,634 to 1,721 s each on 32 vCPUs (AMD EPYC)."]}